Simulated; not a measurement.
{"formula": "AgPt2Te3", "space_group": "P-3m1", "property": "Bader charges", "method": {"name": "r²SCAN, with Bader's analysis of the density", "program": "our DFT code", "known_error": "In our tests on over 100 crystals, our DFT code's and VASP's mean charges of an element differed by 0.01 e in the median, and by about 0.3 e at most, in perchlorates, where our DFT code's match a calculation with all the electrons."}, "notes": ["Sites are numbered by element in the order of the structure's list, and are given only where an element's atoms differ by 0.05 e or more.", "A Bader charge is not an oxidation state: in a salt it's usually smaller, and in an alloy it also counts how the atoms share the space.", "Our own script averages the atoms' charges, and gives any maximum of the density on a bond between two like atoms of a non-metal or metalloid to those atoms.", "Electrons between the atoms, as in an electride, count as an atom's unless the density has a maximum there.", "The values leave out spin–orbit coupling.", "The remaining notes are on the crystal's structure and ground state.", "r²SCAN puts Cu's and Ag's filled d levels too high, so such a compound's gap is typically 0.6 to 1.1 eV too narrow, and can close."], "structure": {"cell": {"a": 7.964, "c": 5.371}, "sites": [["Ag", "2d", "1/3", "2/3", 0.3173], ["Pt", "1a", 0, 0, 0], ["Pt", "3e", 0.5, 0, 0], ["Te", "6i", 0.174, 0.826, 0.7532]], "relaxed_in": "r²SCAN", "starting_structure": "a calculated one from the Alexandria database"}, "values": {"mean_charges_e": {"Ag": 0.3, "Pt": -0.45, "Te": 0.2}, "charges_of_unlike_sites_e": {"Pt1": -0.38, "Pt2": -0.48}, "mean_basin_volumes_Å3": {"Ag": 21.2, "Pt": 21.9, "Te": 27.5}}, "ground_state": {"method": "r²SCAN", "program": "our DFT code", "energy_above_hull_meV_per_atom": 23, "magnetic_order": "none"}, "notes_on_the_results": {"notes": ["The remaining notes are on the crystal's structure and ground state.", "Spin–orbit coupling takes the ground state's density of states at the Fermi level from 0.15 to 0.18 per eV per atom."]}, "run_times": {"this_property": ["Our DFT code, r²SCAN single point with Bader charges (12 atoms, 432 k-points): 14 s on 16 vCPUs (AMD EPYC)."]}}